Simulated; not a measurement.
{"formula": "Gd4TiO4Se4", "space_group": "C2/m", "property": "dielectric response", "method": {"name": "r²SCAN finite displacements for the vibrations and the Born charges, by forces and Berry phases, and PBEsol perturbation theory for the electronic permittivity, at 0 K, in its magnetic order and averaged over that order's domains", "program": "dft", "known_error": "In our tests on magnetic insulators, nearly all with a U, PBEsol's electronic permittivity on its own structures was typically 17% above the measured one (17 crystals, whose mean errors ran from 5 to 40%), and in CrN, where it stood in as it does here, both permittivities were about 35% above those of one measured film."}, "notes": ["The indices and the reflectance, at normal incidence, hold well below the gap and above the vibrations, and the polarisability is by Clausius and Mossotti's relation. A single permittivity is a mean over directions, and the single index and the reflectance follow from the mean electronic permittivity. The principal indices are listed lowest first, and the birefringence is their spread.", "Tensors have x along a and y in the plane of a and b, and a Born tensor is that of the atom at its site's listed position, with a row for each direction of the field. An element's sites are numbered in the structure's order.", "The listed frequencies are harmonic, at Γ and transverse, with each degenerate set given once, and a negative one is imaginary. Stability away from Γ wasn't calculated.", "The remaining notes are on the crystal's structure and ground state.", "r²SCAN can choose the wrong magnetic order, or give one to a crystal that really has none."], "caution": "Some of these results are doubtful; see the notes after them.", "structure": {"cell": {"a": 15.881, "b": 3.761, "c": 9.699, "beta": 117.85}, "sites": [["Gd", "4i", 0.2233, 0, 0.3258], ["Gd", "4i", 0.475, 0, 0.6689], ["Ti", "2a", 0, 0, 0], ["O", "4i", 0.0517, 0, 0.2204], ["O", "4i", 0.3172, 0, 0.5901], ["Se", "4i", 0.116, 0, 0.6322], ["Se", "4i", 0.3793, 0, 0.984]], "relaxed_in": "r²SCAN", "starting_structure": "a measured one from the Crystallography Open Database"}, "values": {"static_permittivity": null, "electronic_permittivity": 9.98, "ionic_permittivity": null, "refractive_index": 3.16, "principal_refractive_indices": [2.612, 2.965, 3.786], "birefringence": 1.174, "reflectance_below_the_gap": 0.27, "electronic_polarisability_Å3_per_formula_unit": 45.8, "static_permittivity_tensor": null, "electronic_permittivity_tensor": [[8.05, 0, 0.96], [0, 14.3, 0], [0.96, 0, 7.57]], "born_charges_e": [{"site": "Gd1", "mean": 4.27, "tensor": [[4.19, 0, 0.94], [0, 4.51, 0], [0.88, 0, 4.12]]}, {"site": "Gd2", "mean": 4.04, "tensor": [[3.87, 0, -0.5], [0, 4.12, 0], [-0.65, 0, 4.14]]}, {"site": "Ti", "mean": 5.83, "tensor": [[3.06, 0, -0.61], [0, 9.28, 0], [0.14, 0, 5.15]]}, {"site": "O1", "mean": -3.11, "tensor": [[-2.02, 0, 0.54], [0, -2.89, 0], [0.45, 0, -4.41]]}, {"site": "O2", "mean": -2.99, "tensor": [[-3.21, 0, -0.11], [0, -2.93, 0], [-0.16, 0, -2.83]]}, {"site": "Se1", "mean": -2.48, "tensor": [[-2.76, 0, -0.24], [0, -2.87, 0], [-0.09, 0, -1.82]]}, {"site": "Se2", "mean": -2.64, "tensor": [[-1.59, 0, -0.33], [0, -4.57, 0], [-0.5, 0, -1.77]]}], "infrared_active_frequencies_cm-1": [-112, 67, 83, 93, 99, 102, 110, 130, 149, 168, 250, 288, 338, 358, 394, 429, 463, 561], "permittivity_that_each_adds": null, "other_optical_frequencies_cm-1": [70, 81, 98, 102, 110, 111, 126, 130, 163, 165, 180, 183, 357, 395, 398, 476, 497, 618], "highest_polar_longitudinal_frequency_cm-1": 616}, "ground_state": {"method": "r²SCAN", "program": "dft", "energy_above_hull_meV_per_atom": 0, "magnetic_order": "antiferromagnetic", "kind_of_order_is_decided_in_this_method": false}, "notes_on_the_results": {"notes": ["Perturbation theory here doesn't take r²SCAN with spin, so the electronic permittivity is PBEsol's, on the same structure. HSE06 gave no electronic permittivity. The response to a field didn't converge with the k-points of our usual mesh, and no finer one was run. So PBEsol stood in for HSE06. In our tests PBEsol+U's value was 8 to 34% above HSE06's in seven magnets, and 81% in one with a narrow gap, so it doesn't compare well with another crystal's in HSE06.", "The static permittivity is too unsure to count as a result. A vibration at Γ is imaginary, at 112i cm⁻¹, so in r²SCAN the crystal would distort, unless zero-point motion or heat holds it. The ions' response holds only at a minimum. Moving the atoms along the vibration at 112i cm⁻¹ would lower the space group to C2. From the electrons and the real vibrations alone, the static permittivity would be 25.0 along b, and from 16.6 to 23.1 in the plane of a and c, with a mean of 21.6. That leaves out a polar vibration that came out imaginary or at zero, so a real crystal's value may be far higher for a field along that vibration's dipole.", "The lowest optical vibration's kinetic energy is 82% Ti and 18% Se, and the highest one's 99% O.", "By site, the lowest vibration's kinetic energy is 82% Ti and 18% Se2.", "With so narrow a gap the electronic permittivity can be far off.", "The structure's symmetry forbids piezoelectricity.", "For comparison, the crystal was relaxed again and calculated wholly in PBEsol. Its volume there is 3.2% smaller. Its gap on the k-mesh is then 0.44 eV. That gives a mean electronic permittivity of 10.58 and no firm static one, with the lowest vibration at 133i cm⁻¹. That relaxation, and any run in PBEsol with phonons or Berry phases, count in this record's times, but not in its values.", "A separate calculation in HSE06, on the structure that is given, and free to go on to a finer k-mesh, gave a mean electronic permittivity of 6.62. HSE06 was usually the nearer to measurement in our tests on magnets, so this record's electronic permittivity and indices may be too high by more than its known error says. But with so narrow a gap HSE06's can be far off too.", "The remaining notes are on the crystal's structure and ground state.", "The magnetic order is undecided, since the lowest states are too close to rank with confidence.", "At its size, the gap in r²SCAN is typically 20 to 40% too narrow, by our tests, and can be under half the real one."]}, "run_times": {"this_property": ["r²SCAN finite-difference Γ-point phonons with their ground state (26 atoms, 90 k-points, spin-polarised): 2.0 h on 16 vCPUs (AMD EPYC).", "r²SCAN single point with Berry-phase polarisation, 40 runs (26 atoms, 100 k-points, spin-polarised): 99 s to 4.0 min each on 16 vCPUs, summing to 1.9 h.", "HSE06 single point (26 atoms, 18 k-points, spin-polarised): 1.9 min on 16 vCPUs (AMD EPYC).", "HSE06 DFPT permittivity and Born charges with their ground state (26 atoms, 18 k-points, spin-polarised): 78 min on 32 vCPUs (AMD EPYC).", "PBEsol single point, 4 runs (26 atoms, spin-polarised): from 21 s (3×3×3 k-mesh) to 58 s (96 k-points) on 16 vCPUs (AMD EPYC), summing to 3.1 min.", "PBEsol single point with band energies, 9 runs (26 atoms, 90 k-points, spin-polarised): from 47 s (bands at 15 k-points) to 2.5 min (bands at 180 k-points) on 16 vCPUs (AMD EPYC), summing to 13 min.", "PBEsol DFPT permittivity and Born charges with their ground state (26 atoms, 90 k-points, 240-point k-mesh for the density and further k-points of its own for the field's response, spin-polarised): 31 min on 32 vCPUs (Intel Xeon).", "PBEsol relaxation (26 atoms, 45 k-points, spin-polarised, 6 steps): 50 s on 16 vCPUs (AMD EPYC).", "PBEsol DFPT Γ-point phonons, permittivity and Born charges with their ground state (26 atoms, 90 k-points, 264-point k-mesh for the density and further k-points of its own for the field's response, spin-polarised): 40 min on 32 vCPUs (Intel Xeon).", "Together these used 146 vCPU-hours."]}}